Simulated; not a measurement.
{"formula": "BiMnS2Br", "space_group": "C2/m", "property": "Bader charges", "method": {"name": "r²SCAN, with Bader's analysis of the density", "program": "our DFT code", "known_error": "In our tests on over 100 crystals, our DFT code's and VASP's mean charges of an element differed by 0.01 e in the median, and by about 0.3 e at most, in perchlorates, where our DFT code's match a calculation with all the electrons."}, "notes": ["A Bader charge is not an oxidation state: in a salt it's usually smaller, and in an alloy it also counts how the atoms share the space.", "Our own script averages the atoms' charges, and gives any maximum of the density on a bond between two like atoms of a non-metal or metalloid to those atoms.", "The values leave out spin–orbit coupling.", "The remaining notes are on the crystal's structure and ground state.", "Without spin–orbit coupling, the gap in r²SCAN of a compound of Pb, Bi or Po can be far wider than the real one, as it is in PbTe and Bi₂Te₃.", "With spin–orbit coupling a gap in r²SCAN is usually too narrow, so it needn't be nearer the real one than the gap without.", "r²SCAN can choose the wrong magnetic order, or give one to a crystal that really has none."], "values": {"mean_charges_e": {"Bi": 1.36, "Mn": 1.31, "S": -0.99, "Br": -0.68}, "mean_basin_volumes_Å3": {"Bi": 23.0, "Mn": 12.0, "S": 25.9, "Br": 31.9}}, "structure": {"cell": {"a": 12.711, "b": 3.938, "c": 9.492, "beta": 91.71}, "sites": [["Bi", "4i", 0.287, 0, 0.1975], ["Mn", "2a", 0, 0, 0], ["Mn", "2c", 0, 0, 0.5], ["S", "4i", 0.0709, 0, 0.7552], ["S", "4i", 0.3629, 0, 0.9462], ["Br", "4i", 0.3652, 0, 0.5633]], "relaxed_in": "r²SCAN", "starting_structure": "a calculated one from the Materials Project"}, "ground_state": {"method": "r²SCAN", "program": "our DFT code", "energy_above_hull_meV_per_atom": 0, "magnetic_order": "antiferromagnetic"}, "run_times": {"this_property": ["Our DFT code, r²SCAN single point with Bader charges (20 atoms, 80 k-points, spin-polarised): 45 s on 16 vCPUs (AMD EPYC)."]}}